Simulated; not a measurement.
{"material": "amorphous Be₀.₇Hf₀.₃O₁.₃ on 4H-SiC", "family": "amorphous insulators on GaN and silicon carbide", "design": {"channel": "4H-SiC", "host": "Be", "guest": "Hf", "share": 0.3, "nitrogen": 0}, "what": "one periodic stack of amorphous Be₀.₇Hf₀.₃O₁.₃ and 4H-SiC(0001), with two interfaces", "formula": "Be35Hf15C120H24O77Si120", "method": "Quenched from the melt with the learned potential PET-MAD, and partly relaxed in r²SCAN with the channel's inner planes held. The barriers use this stack's line-up, HSE06 edges for the channel, and dielectric-dependent PBE0 edges for the vibrating glass. The channel is two mirrored halves, whose backs are capped with hydrogen and face each other across a gap.", "check_against_measurements": {"summary": "Barriers for holes were compared with 18 photoemission values from three groups, mostly of simple oxides on GaN. A change of insulator within one group's values was 0.63 eV off, against 1.03 eV for predicting no change, but among the metal oxides alone it was hardly better than predicting no change. Barriers for electrons failed the same check (1.6 eV off, no better than no change), and oxynitrides, the interface's own dipole and the other properties are unchecked.", "properties": {"barrier for holes": {"bar": "missed, with an error in a change of 0.63 eV, where 0.5 was allowed and predicting no change gives 1.03", "least_change_taken_as_resolved": "0.65 eV"}}, "failed": {"barrier for electrons": "an error in a change of 1.63 eV, against a bar of 0.50 and 1.60 for predicting no change"}}, "known_limit": "Against 12 measured cases on GaN and SiC, ten of this method's conduction edges were within about 0.8 eV, as often high as low. MgO's was about 3 eV too low, and that of an oxide of Al and Ti 1.5 eV too high. So a change in the barrier for electrons between insulators was no better than predicting none.", "caveats": ["By our own rule, a cell is partly crystallised if its cations' strongest Bragg peak is over half a perfect crystal's. Glassy ones have 0.15 to 0.4 of it, and some lie between.", "The hybrid's gaps of these glasses can miss those of real films by about 2 eV either way. Silica's is 9.9 eV against a measured 8.9 (Afanas'ev and Stesmans, 2000), and MgO's barriers on GaN are 2.3 eV for holes and 0.1 for electrons, against a measured 1.2 and 2.8 (Supardan and colleagues, 2019)."], "quench_ps": 14.7, "partly_crystallised": false, "strongest_bragg_peak_of_the_cations": 0.192, "barriers_ev": {"electrons": 1.222, "holes": 2.752}, "r2scan_gap_at_one_k_point_ev": 3.065, "largest_force_left_ev_angstrom": 0.12, "structure_from_learned_potential": {"lattice_angstrom": [[9.228, 5.328, 0.0], [-9.228, 5.328, 0.0], [0.0, 0.0, 43.698]], "sites_fractional": [["Si", 0.9949, 0.498, 0.6279], ["Si", 0.1605, 0.8319, 0.6272], ["Si", 0.0009, 0.0011, 0.6259], ["Si", 0.1665, 0.3371, 0.6274], ["Si", 0.33, 0.6672, 0.6273], ["Si", 0.3388, 0.1738, 0.6293], ["Si", 0.5041, 0.5033, 0.6268], ["Si", 0.6602, 0.8315, 0.6259], ["Si", 0.5029, 0.9983, 0.6292], ["Si", 0.6651, 0.336, 0.6281], ["Si", 0.8308, 0.6738, 0.626], ["Si", 0.8342, 0.1676, 0.6275], ["C", 0.1623, 0.6655, 0.6131], ["C", 0.3339, 0.002, 0.6156], ["C", 0.1693, 0.17, 0.6138], ["C", 0.3346, 0.5015, 0.6135], ["C", 0.4958, 0.8327, 0.612], ["C", 0.5008, 0.3352, 0.6128], ["C", 0.6646, 0.6686, 0.6112], ["C", 0.8318, 0.0002, 0.6132], ["C", 0.6674, 0.1694, 0.614], ["C", 0.8311, 0.503, 0.6139], ["C", 0.9989, 0.8357, 0.6112], ["C", 0.999, 0.3342, 0.6125], ["Si", 0.1657, 0.6663, 0.5698], ["Si", 0.3337, 0.0006, 0.5707], ["Si", 0.1677, 0.1674, 0.5699], ["Si", 0.3337, 0.5004, 0.5698], ["Si", 0.4989, 0.8331, 0.5694], ["Si", 0.5, 0.3333, 0.5696], ["Si", 0.6661, 0.6669, 0.5689], ["Si", 0.8329, 0.0001, 0.5696], ["Si", 0.6668, 0.1672, 0.5702], ["Si", 0.8329, 0.5003, 0.5699], ["Si", 0.9998, 0.8336, 0.5689], ["Si", 0.9998, 0.3335, 0.5695], ["C", 0.1667, 0.5, 0.5552], ["C", 0.3333, 0.8333, 0.5552], ["C", 0.1667, 1.0, 0.5552], ["C", 0.3333, 0.3333, 0.5552], ["C", 0.5, 0.6667, 0.5552], ["C", 0.5, 0.1667, 0.5552], ["C", 0.6667, 0.5, 0.5552], ["C", 0.8333, 0.8333, 0.5552], ["C", 0.6667, 1.0, 0.5552], ["C", 0.8333, 0.3333, 0.5552], ["C", 0.0, 0.6667, 0.5552], ["C", 0.0, 0.1667, 0.5552], ["Si", 0.1667, 0.5, 0.5119], ["Si", 0.3333, 0.8333, 0.5119], ["Si", 0.1667, 1.0, 0.5119], ["Si", 0.3333, 0.3333, 0.5119], ["Si", 0.5, 0.6667, 0.5119], ["Si", 0.5, 0.1667, 0.5119], ["Si", 0.6667, 0.5, 0.5119], ["Si", 0.8333, 0.8333, 0.5119], ["Si", 0.6667, 1.0, 0.5119], ["Si", 0.8333, 0.3333, 0.5119], ["Si", 0.0, 0.6667, 0.5119], ["Si", 0.0, 0.1667, 0.5119], ["C", 0.1667, 0.6667, 0.4975], ["C", 0.3333, 0.0, 0.4975], ["C", 0.1667, 0.1667, 0.4975], ["C", 0.3333, 0.5, 0.4975], ["C", 0.5, 0.8333, 0.4975], ["C", 0.5, 0.3333, 0.4975], ["C", 0.6667, 0.6667, 0.4975], ["C", 0.8333, 0.0, 0.4975], ["C", 0.6667, 0.1667, 0.4975], ["C", 0.8333, 0.5, 0.4975], ["C", 0.0, 0.8333, 0.4975], ["C", 0.0, 0.3333, 0.4975], ["Si", 0.1667, 0.6667, 0.4543], ["Si", 0.3333, 0.0, 0.4543], ["Si", 0.1667, 0.1667, 0.4543], ["Si", 0.3333, 0.5, 0.4543], ["Si", 0.5, 0.8333, 0.4543], ["Si", 0.5, 0.3333, 0.4543], ["Si", 0.6667, 0.6667, 0.4543], ["Si", 0.8333, 0.0, 0.4543], ["Si", 0.6667, 0.1667, 0.4543], ["Si", 0.8333, 0.5, 0.4543], ["Si", 0.0, 0.8333, 0.4543], ["Si", 0.0, 0.3333, 0.4543], ["C", 1.0, 0.5, 0.44], ["C", 0.1667, 0.8333, 0.44], ["C", 0.0, 0.0, 0.44], ["C", 0.1667, 0.3333, 0.44], ["C", 0.3333, 0.6667, 0.44], ["C", 0.3333, 0.1667, 0.44], ["C", 0.5, 0.5, 0.44], ["C", 0.6667, 0.8333, 0.44], ["C", 0.5, 1.0, 0.44], ["C", 0.6667, 0.3333, 0.44], ["C", 0.8333, 0.6667, 0.44], ["C", 0.8333, 0.1667, 0.44], ["Si", 1.0, 0.5, 0.3966], ["Si", 0.1667, 0.8333, 0.3966], ["Si", 0.0, 0.0, 0.3966], ["Si", 0.1667, 0.3333, 0.3966], ["Si", 0.3333, 0.6667, 0.3966], ["Si", 0.3333, 0.1667, 0.3966], ["Si", 0.5, 0.5, 0.3966], ["Si", 0.6667, 0.8333, 0.3966], ["Si", 0.5, 1.0, 0.3966], ["Si", 0.6667, 0.3333, 0.3966], ["Si", 0.8333, 0.6667, 0.3966], ["Si", 0.8333, 0.1667, 0.3966], ["C", 0.1667, 0.6667, 0.3822], ["C", 0.3333, 0.0, 0.3822], ["C", 0.1667, 0.1667, 0.3822], ["C", 0.3333, 0.5, 0.3822], ["C", 0.5, 0.8333, 0.3822], ["C", 0.5, 0.3333, 0.3822], ["C", 0.6667, 0.6667, 0.3822], ["C", 0.8333, 0.0, 0.3822], ["C", 0.6667, 0.1667, 0.3822], ["C", 0.8333, 0.5, 0.3822], ["C", 0.0, 0.8333, 0.3822], ["C", 0.0, 0.3333, 0.3822], ["H", 0.1667, 0.6667, 0.3577], ["H", 0.3333, 0.0, 0.3577], ["H", 0.1667, 0.1667, 0.3577], ["H", 0.3333, 0.5, 0.3577], ["H", 0.5, 0.8333, 0.3577], ["H", 0.5, 0.3333, 0.3577], ["H", 0.6667, 0.6667, 0.3577], ["H", 0.8333, 0.0, 0.3577], ["H", 0.6667, 0.1667, 0.3577], ["H", 0.8333, 0.5, 0.3577], ["H", 0.0, 0.8333, 0.3577], ["H", 0.0, 0.3333, 0.3577], ["Si", 0.0004, 0.5014, 0.0029], ["Si", 0.1692, 0.8288, 0.9975], ["Si", 0.0052, 0.002, 0.0006], ["Si", 0.164, 0.333, 0.9993], ["Si", 0.3375, 0.6721, 0.0004], ["Si", 0.3363, 0.1714, 0.0002], ["Si", 0.5014, 0.5046, 0.0009], ["Si", 0.6662, 0.8325, 0.9996], ["Si", 0.5035, 0.0014, 0.9995], ["Si", 0.6659, 0.3372, 0.9999], ["Si", 0.8374, 0.6754, 0.9985], ["Si", 0.8353, 0.1696, 0.0002], ["C", 0.1695, 0.668, 0.015], ["C", 0.3336, 0.0009, 0.0123], ["C", 0.1692, 0.1699, 0.0144], ["C", 0.3321, 0.501, 0.0136], ["C", 0.5027, 0.8365, 0.0152], ["C", 0.5005, 0.3364, 0.0148], ["C", 0.6687, 0.6682, 0.0147], ["C", 0.8352, 0.0007, 0.0133], ["C", 0.6679, 0.1704, 0.0138], ["C", 0.8327, 0.504, 0.0137], ["C", 0.0061, 0.8357, 0.0139], ["C", 0.0013, 0.3345, 0.0153], ["Si", 0.1676, 0.6676, 0.0578], ["Si", 0.3327, 0.9996, 0.0568], ["Si", 0.1671, 0.1673, 0.0577], ["Si", 0.3328, 0.5001, 0.0573], ["Si", 0.5006, 0.8339, 0.0577], ["Si", 0.5001, 0.3339, 0.0579], ["Si", 0.6673, 0.667, 0.0576], ["Si", 0.8333, 0.9997, 0.0572], ["Si", 0.6668, 0.1672, 0.0573], ["Si", 0.8326, 0.5009, 0.0574], ["Si", 0.0014, 0.8336, 0.0572], ["Si", 0.0006, 0.3333, 0.0581], ["C", 0.1667, 0.5, 0.0719], ["C", 0.3333, 0.8333, 0.0719], ["C", 0.1667, 1.0, 0.0719], ["C", 0.3333, 0.3333, 0.0719], ["C", 0.5, 0.6667, 0.0719], ["C", 0.5, 0.1667, 0.0719], ["C", 0.6667, 0.5, 0.0719], ["C", 0.8333, 0.8333, 0.0719], ["C", 0.6667, 1.0, 0.0719], ["C", 0.8333, 0.3333, 0.0719], ["C", 0.0, 0.6667, 0.0719], ["C", 0.0, 0.1667, 0.0719], ["Si", 0.1667, 0.5, 0.1152], ["Si", 0.3333, 0.8333, 0.1152], ["Si", 0.1667, 1.0, 0.1152], ["Si", 0.3333, 0.3333, 0.1152], ["Si", 0.5, 0.6667, 0.1152], ["Si", 0.5, 0.1667, 0.1152], ["Si", 0.6667, 0.5, 0.1152], ["Si", 0.8333, 0.8333, 0.1152], ["Si", 0.6667, 1.0, 0.1152], ["Si", 0.8333, 0.3333, 0.1152], ["Si", 0.0, 0.6667, 0.1152], ["Si", 0.0, 0.1667, 0.1152], ["C", 0.1667, 0.6667, 0.1297], ["C", 0.3333, 0.0, 0.1297], ["C", 0.1667, 0.1667, 0.1297], ["C", 0.3333, 0.5, 0.1297], ["C", 0.5, 0.8333, 0.1297], ["C", 0.5, 0.3333, 0.1297], ["C", 0.6667, 0.6667, 0.1297], ["C", 0.8333, 0.0, 0.1297], ["C", 0.6667, 0.1667, 0.1297], ["C", 0.8333, 0.5, 0.1297], ["C", 0.0, 0.8333, 0.1297], ["C", 0.0, 0.3333, 0.1297], ["Si", 0.1667, 0.6667, 0.1729], ["Si", 0.3333, 0.0, 0.1729], ["Si", 0.1667, 0.1667, 0.1729], ["Si", 0.3333, 0.5, 0.1729], ["Si", 0.5, 0.8333, 0.1729], ["Si", 0.5, 0.3333, 0.1729], ["Si", 0.6667, 0.6667, 0.1729], ["Si", 0.8333, 0.0, 0.1729], ["Si", 0.6667, 0.1667, 0.1729], ["Si", 0.8333, 0.5, 0.1729], ["Si", 0.0, 0.8333, 0.1729], ["Si", 0.0, 0.3333, 0.1729], ["C", 1.0, 0.5, 0.1871], ["C", 0.1667, 0.8333, 0.1871], ["C", 0.0, 0.0, 0.1871], ["C", 0.1667, 0.3333, 0.1871], ["C", 0.3333, 0.6667, 0.1871], ["C", 0.3333, 0.1667, 0.1871], ["C", 0.5, 0.5, 0.1871], ["C", 0.6667, 0.8333, 0.1871], ["C", 0.5, 1.0, 0.1871], ["C", 0.6667, 0.3333, 0.1871], ["C", 0.8333, 0.6667, 0.1871], ["C", 0.8333, 0.1667, 0.1871], ["Si", 1.0, 0.5, 0.2305], ["Si", 0.1667, 0.8333, 0.2305], ["Si", 0.0, 0.0, 0.2305], ["Si", 0.1667, 0.3333, 0.2305], ["Si", 0.3333, 0.6667, 0.2305], ["Si", 0.3333, 0.1667, 0.2305], ["Si", 0.5, 0.5, 0.2305], ["Si", 0.6667, 0.8333, 0.2305], ["Si", 0.5, 1.0, 0.2305], ["Si", 0.6667, 0.3333, 0.2305], ["Si", 0.8333, 0.6667, 0.2305], ["Si", 0.8333, 0.1667, 0.2305], ["C", 0.1667, 0.6667, 0.2449], ["C", 0.3333, 0.0, 0.2449], ["C", 0.1667, 0.1667, 0.2449], ["C", 0.3333, 0.5, 0.2449], ["C", 0.5, 0.8333, 0.2449], ["C", 0.5, 0.3333, 0.2449], ["C", 0.6667, 0.6667, 0.2449], ["C", 0.8333, 0.0, 0.2449], ["C", 0.6667, 0.1667, 0.2449], ["C", 0.8333, 0.5, 0.2449], ["C", 0.0, 0.8333, 0.2449], ["C", 0.0, 0.3333, 0.2449], ["H", 0.1667, 0.6667, 0.2694], ["H", 0.3333, 0.0, 0.2694], ["H", 0.1667, 0.1667, 0.2694], ["H", 0.3333, 0.5, 0.2694], ["H", 0.5, 0.8333, 0.2694], ["H", 0.5, 0.3333, 0.2694], ["H", 0.6667, 0.6667, 0.2694], ["H", 0.8333, 0.0, 0.2694], ["H", 0.6667, 0.1667, 0.2694], ["H", 0.8333, 0.5, 0.2694], ["H", 0.0, 0.8333, 0.2694], ["H", 0.0, 0.3333, 0.2694], ["O", 0.1216, 0.8202, 0.6634], ["O", 0.6406, 0.812, 0.6633], ["O", 0.8425, 0.1533, 0.8264], ["O", 0.8823, 0.8777, 0.9116], ["O", 0.0064, 0.8224, 0.7766], ["Hf", 0.6427, 0.3528, 0.7572], ["Be", 0.1632, 0.8264, 0.6989], ["Be", 0.1855, 0.6304, 0.8856], ["O", 0.9906, 0.3225, 0.7133], ["O", 0.2952, 0.9812, 0.7076], ["O", 0.9755, 0.2197, 0.8989], ["O", 0.38, 0.0291, 0.9109], ["Be", 0.5005, 0.345, 0.8806], ["Be", 0.5017, 0.3675, 0.9504], ["O", 0.3059, 0.7916, 0.8837], ["Hf", 0.677, 0.8257, 0.8939], ["O", 0.5808, 0.0927, 0.8491], ["Be", 0.2024, 0.1439, 0.7539], ["O", 0.597, 0.4698, 0.8584], ["O", 0.3125, 0.657, 0.6644], ["O", 0.1438, 0.3072, 0.9611], ["O", 0.6587, 0.6741, 0.8113], ["O", 0.5059, 0.3902, 0.7203], ["Hf", 0.7723, 0.164, 0.8746], ["O", 0.5307, 0.381, 0.7937], ["O", 0.8071, 0.3618, 0.8551], ["O", 0.13, 0.9441, 0.8649], ["O", 0.3402, 0.1995, 0.962], ["O", 0.6489, 0.8083, 0.9629], ["O", 0.0332, 0.5888, 0.7752], ["Be", 0.4253, 0.4395, 0.7874], ["Be", 0.1485, 0.5468, 0.7764], ["Be", 0.5184, 0.367, 0.6815], ["Be", 0.6029, 0.0261, 0.7381], ["O", 0.3079, 0.6507, 0.7701], ["Be", 0.2865, 0.1124, 0.6962], ["Hf", 0.6607, 0.0665, 0.8024], ["O", 0.8536, 0.7076, 0.962], ["Be", 0.7131, 0.8497, 0.7249], ["O", 0.3009, 0.4899, 0.7211], ["O", 0.4321, 0.9428, 0.7611], ["Be", 0.5719, 0.8934, 0.6833], ["O", 0.8472, 0.1885, 0.9636], ["Be", 0.9166, 0.5291, 0.7997], ["Hf", 0.6137, 0.3211, 0.8301], ["O", 0.2907, 0.0707, 0.7633], ["Be", 0.9099, 0.8539, 0.9457], ["O", 0.9597, 0.6233, 0.8305], ["Be", 0.1197, 0.272, 0.7735], ["O", 0.9472, 0.946, 0.8172], ["O", 0.6681, 0.6957, 0.7118], ["Hf", 0.1775, 0.3952, 0.8338], ["Be", 0.6657, 0.6801, 0.6772], ["O", 0.1572, 0.339, 0.6649], ["Be", 0.9327, 0.9223, 0.7804], ["O", 0.8232, 0.4568, 0.7255], ["Be", 0.6558, 0.3078, 0.9286], ["Hf", 0.0143, 0.1588, 0.6938], ["O", 0.8615, 0.0059, 0.7171], ["Be", 0.9759, 0.8311, 0.6768], ["O", 0.3803, 0.4762, 0.8232], ["O", 0.4914, 0.7069, 0.9166], ["O", 0.3664, 0.2076, 0.6672], ["O", 0.5034, 0.9961, 0.9625], ["Be", 0.5016, 0.666, 0.9506], ["O", 0.0271, 0.1066, 0.7665], ["O", 0.825, 0.7041, 0.6628], ["Be", 0.5981, 0.7673, 0.8229], ["Be", 0.3731, 0.0351, 0.7882], ["O", 0.6582, 0.3389, 0.6667], ["Be", 0.5583, 0.5716, 0.8387], ["O", 0.5357, 0.5105, 0.6641], ["O", 0.6243, 0.9807, 0.902], ["O", 0.1053, 0.5642, 0.9157], ["O", 0.7767, 0.3876, 0.7946], ["Hf", 0.0401, 0.0555, 0.8859], ["Be", 0.9251, 0.0663, 0.8335], ["O", 0.5745, 0.7196, 0.8571], ["O", 0.5906, 0.898, 0.7182], ["Be", 0.9543, 0.4997, 0.8512], ["O", 0.5388, 0.1594, 0.7946], ["Be", 0.6002, 0.5651, 0.7329], ["O", 0.5365, 0.8513, 0.8049], ["O", 0.4977, 0.5065, 0.9625], ["O", 0.6306, 0.1873, 0.7266], ["O", 0.5251, 0.9876, 0.6653], ["O", 0.0238, 0.0084, 0.9626], ["Hf", 0.9727, 0.3378, 0.9337], ["Be", 0.1641, 0.1693, 0.9498], ["Hf", 0.7947, 0.3021, 0.6964], ["O", 0.0073, 0.9973, 0.664], ["O", 0.7443, 0.085, 0.7621], ["O", 0.7366, 0.5838, 0.7574], ["O", 0.0084, 0.8227, 0.711], ["Be", 0.4173, 0.8071, 0.7783], ["O", 0.2806, 0.3179, 0.7656], ["Be", 0.6782, 0.6858, 0.7764], ["O", 0.3578, 0.683, 0.9628], ["Hf", 0.4272, 0.8653, 0.9267], ["Hf", 0.1636, 0.5243, 0.6944], ["O", 0.2093, 0.1851, 0.7158], ["Hf", 0.06, 0.8404, 0.8212], ["Be", 0.3374, 0.9904, 0.7406], ["O", 0.0026, 0.503, 0.9654], ["O", 0.4267, 0.21, 0.8595], ["O", 0.095, 0.1915, 0.8469], ["Be", 0.3788, 0.5886, 0.7488], ["O", 0.5085, 0.5819, 0.7618], ["O", 0.8442, 0.1695, 0.6656], ["Be", 0.1017, 0.6415, 0.9459], ["O", 0.6398, 0.3439, 0.9625], ["O", 0.1042, 0.3902, 0.7919], ["Be", 0.855, 0.0321, 0.7527], ["O", 0.1131, 0.5183, 0.8571], ["Hf", 0.953, 0.6691, 0.7413], ["Be", 0.3321, 0.3572, 0.7279], ["O", 0.1728, 0.7973, 0.96], ["O", 0.5118, 0.3173, 0.9158], ["O", 0.981, 0.4776, 0.6655], ["O", 0.2021, 0.1504, 0.9155], ["O", 0.7772, 0.8571, 0.7637], ["O", 0.2802, 0.9355, 0.8178], ["O", 0.8323, 0.9954, 0.8661], ["Be", 0.352, 0.1499, 0.9239], ["O", 0.1346, 0.6746, 0.7158], ["Hf", 0.353, 0.9933, 0.8645], ["O", 0.7758, 0.2905, 0.9136]]}, "structure_after_r2scan": {"lattice_angstrom": [[9.228, 5.328, 0.0], [-9.228, 5.328, 0.0], [0.0, 0.0, 43.698]], "sites_fractional": [["Si", 0.9953, 0.4963, 0.6277], ["Si", 0.161, 0.8305, 0.6271], ["Si", 0.0008, 0.999, 0.6259], ["Si", 0.1662, 0.3346, 0.6273], ["Si", 0.3302, 0.6652, 0.6272], ["Si", 0.3383, 0.1712, 0.629], ["Si", 0.5038, 0.5011, 0.6266], ["Si", 0.6605, 0.8295, 0.6258], ["Si", 0.5029, 0.9962, 0.6291], ["Si", 0.6651, 0.3338, 0.6278], ["Si", 0.8311, 0.6715, 0.6259], ["Si", 0.8342, 0.1654, 0.6273], ["C", 0.1628, 0.6643, 0.6132], ["C", 0.334, 0.0, 0.6156], ["C", 0.169, 0.168, 0.6138], ["C", 0.3345, 0.4995, 0.6135], ["C", 0.496, 0.8308, 0.612], ["C", 0.5005, 0.3331, 0.6126], ["C", 0.6648, 0.6668, 0.6112], ["C", 0.8318, 0.9982, 0.6132], ["C", 0.6673, 0.1674, 0.614], ["C", 0.8313, 0.5013, 0.6139], ["C", 0.9992, 0.834, 0.6112], ["C", 0.9991, 0.3325, 0.6125], ["Si", 0.1657, 0.666, 0.5698], ["Si", 0.3337, 0.0001, 0.5707], ["Si", 0.1676, 0.167, 0.5699], ["Si", 0.3337, 0.5, 0.5699], ["Si", 0.4988, 0.8327, 0.5694], ["Si", 0.5, 0.333, 0.5695], ["Si", 0.666, 0.6666, 0.5688], ["Si", 0.8329, 0.9996, 0.5696], ["Si", 0.6668, 0.1669, 0.5702], ["Si", 0.8329, 0.5001, 0.5699], ["Si", 0.9997, 0.8334, 0.5689], ["Si", 0.9998, 0.3332, 0.5696], ["C", 0.1667, 0.5, 0.5552], ["C", 0.3333, 0.8333, 0.5552], ["C", 0.1667, 1.0, 0.5552], ["C", 0.3333, 0.3333, 0.5552], ["C", 0.5, 0.6667, 0.5552], ["C", 0.5, 0.1667, 0.5552], ["C", 0.6667, 0.5, 0.5552], ["C", 0.8333, 0.8333, 0.5552], ["C", 0.6667, 1.0, 0.5552], ["C", 0.8333, 0.3333, 0.5552], ["C", 0.0, 0.6667, 0.5552], ["C", 0.0, 0.1667, 0.5552], ["Si", 0.1667, 0.5, 0.5119], ["Si", 0.3333, 0.8333, 0.5119], ["Si", 0.1667, 1.0, 0.5119], ["Si", 0.3333, 0.3333, 0.5119], ["Si", 0.5, 0.6667, 0.5119], ["Si", 0.5, 0.1667, 0.5119], ["Si", 0.6667, 0.5, 0.5119], ["Si", 0.8333, 0.8333, 0.5119], ["Si", 0.6667, 1.0, 0.5119], ["Si", 0.8333, 0.3333, 0.5119], ["Si", 0.0, 0.6667, 0.5119], ["Si", 0.0, 0.1667, 0.5119], ["C", 0.1667, 0.6667, 0.4975], ["C", 0.3333, 0.0, 0.4975], ["C", 0.1667, 0.1667, 0.4975], ["C", 0.3333, 0.5, 0.4975], ["C", 0.5, 0.8333, 0.4975], ["C", 0.5, 0.3333, 0.4975], ["C", 0.6667, 0.6667, 0.4975], ["C", 0.8333, 0.0, 0.4975], ["C", 0.6667, 0.1667, 0.4975], ["C", 0.8333, 0.5, 0.4975], ["C", 0.0, 0.8333, 0.4975], ["C", 0.0, 0.3333, 0.4975], ["Si", 0.1667, 0.6667, 0.4543], ["Si", 0.3333, 0.0, 0.4543], ["Si", 0.1667, 0.1667, 0.4543], ["Si", 0.3333, 0.5, 0.4543], ["Si", 0.5, 0.8333, 0.4543], ["Si", 0.5, 0.3333, 0.4543], ["Si", 0.6667, 0.6667, 0.4543], ["Si", 0.8333, 0.0, 0.4543], ["Si", 0.6667, 0.1667, 0.4543], ["Si", 0.8333, 0.5, 0.4543], ["Si", 0.0, 0.8333, 0.4543], ["Si", 0.0, 0.3333, 0.4543], ["C", 1.0, 0.5, 0.44], ["C", 0.1667, 0.8333, 0.44], ["C", 0.0, 0.0, 0.44], ["C", 0.1667, 0.3333, 0.44], ["C", 0.3333, 0.6667, 0.44], ["C", 0.3333, 0.1667, 0.44], ["C", 0.5, 0.5, 0.44], ["C", 0.6667, 0.8333, 0.44], ["C", 0.5, 1.0, 0.44], ["C", 0.6667, 0.3333, 0.44], ["C", 0.8333, 0.6667, 0.44], ["C", 0.8333, 0.1667, 0.44], ["Si", 1.0, 0.5, 0.3966], ["Si", 0.1667, 0.8333, 0.3966], ["Si", 0.0, 0.0, 0.3966], ["Si", 0.1667, 0.3333, 0.3966], ["Si", 0.3333, 0.6667, 0.3966], ["Si", 0.3333, 0.1667, 0.3966], ["Si", 0.5, 0.5, 0.3966], ["Si", 0.6667, 0.8333, 0.3966], ["Si", 0.5, 1.0, 0.3966], ["Si", 0.6667, 0.3333, 0.3966], ["Si", 0.8333, 0.6667, 0.3966], ["Si", 0.8333, 0.1667, 0.3966], ["C", 0.1667, 0.6667, 0.3822], ["C", 0.3333, 0.0, 0.3822], ["C", 0.1667, 0.1667, 0.3822], ["C", 0.3333, 0.5, 0.3822], ["C", 0.5, 0.8333, 0.3822], ["C", 0.5, 0.3333, 0.3822], ["C", 0.6667, 0.6667, 0.3822], ["C", 0.8333, 0.0, 0.3822], ["C", 0.6667, 0.1667, 0.3822], ["C", 0.8333, 0.5, 0.3822], ["C", 0.0, 0.8333, 0.3822], ["C", 0.0, 0.3333, 0.3822], ["H", 0.1667, 0.6667, 0.3577], ["H", 0.3333, 0.0, 0.3577], ["H", 0.1667, 0.1667, 0.3577], ["H", 0.3333, 0.5, 0.3577], ["H", 0.5, 0.8333, 0.3577], ["H", 0.5, 0.3333, 0.3577], ["H", 0.6667, 0.6667, 0.3577], ["H", 0.8333, 0.0, 0.3577], ["H", 0.6667, 0.1667, 0.3577], ["H", 0.8333, 0.5, 0.3577], ["H", 0.0, 0.8333, 0.3577], ["H", 0.0, 0.3333, 0.3577], ["Si", 0.9992, 0.4987, 0.0028], ["Si", 0.1672, 0.8259, 0.9976], ["Si", 0.0041, 0.9994, 0.0005], ["Si", 0.1631, 0.3304, 0.9992], ["Si", 0.3364, 0.6693, 0.0002], ["Si", 0.3352, 0.1684, 0.0004], ["Si", 0.5006, 0.5018, 0.0008], ["Si", 0.6645, 0.8299, 0.9992], ["Si", 0.5019, 0.9992, 0.9995], ["Si", 0.6652, 0.3346, 0.0001], ["Si", 0.8363, 0.6728, 0.9987], ["Si", 0.8341, 0.1675, 0.0001], ["C", 0.1684, 0.6653, 0.0149], ["C", 0.3324, 0.9985, 0.0123], ["C", 0.1684, 0.1676, 0.0144], ["C", 0.3315, 0.4987, 0.0135], ["C", 0.5015, 0.8346, 0.015], ["C", 0.4997, 0.3341, 0.0148], ["C", 0.6676, 0.6662, 0.0146], ["C", 0.8341, 0.9986, 0.013], ["C", 0.6668, 0.1679, 0.0137], ["C", 0.8321, 0.5018, 0.0137], ["C", 0.0048, 0.8336, 0.0141], ["C", 0.0004, 0.3324, 0.0152], ["Si", 0.1675, 0.667, 0.0578], ["Si", 0.3323, 0.9991, 0.0568], ["Si", 0.1669, 0.1669, 0.0576], ["Si", 0.3325, 0.4996, 0.0573], ["Si", 0.5004, 0.8336, 0.0576], ["Si", 0.4999, 0.3336, 0.0578], ["Si", 0.667, 0.6666, 0.0575], ["Si", 0.8329, 0.9992, 0.057], ["Si", 0.6666, 0.1668, 0.0573], ["Si", 0.8324, 0.5005, 0.0574], ["Si", 0.0012, 0.8332, 0.0572], ["Si", 0.0005, 0.333, 0.0579], ["C", 0.1667, 0.5, 0.0719], ["C", 0.3333, 0.8333, 0.0719], ["C", 0.1667, 1.0, 0.0719], ["C", 0.3333, 0.3333, 0.0719], ["C", 0.5, 0.6667, 0.0719], ["C", 0.5, 0.1667, 0.0719], ["C", 0.6667, 0.5, 0.0719], ["C", 0.8333, 0.8333, 0.0719], ["C", 0.6667, 1.0, 0.0719], ["C", 0.8333, 0.3333, 0.0719], ["C", 0.0, 0.6667, 0.0719], ["C", 0.0, 0.1667, 0.0719], ["Si", 0.1667, 0.5, 0.1152], ["Si", 0.3333, 0.8333, 0.1152], ["Si", 0.1667, 1.0, 0.1152], ["Si", 0.3333, 0.3333, 0.1152], ["Si", 0.5, 0.6667, 0.1152], ["Si", 0.5, 0.1667, 0.1152], ["Si", 0.6667, 0.5, 0.1152], ["Si", 0.8333, 0.8333, 0.1152], ["Si", 0.6667, 1.0, 0.1152], ["Si", 0.8333, 0.3333, 0.1152], ["Si", 0.0, 0.6667, 0.1152], ["Si", 0.0, 0.1667, 0.1152], ["C", 0.1667, 0.6667, 0.1297], ["C", 0.3333, 0.0, 0.1297], ["C", 0.1667, 0.1667, 0.1297], ["C", 0.3333, 0.5, 0.1297], ["C", 0.5, 0.8333, 0.1297], ["C", 0.5, 0.3333, 0.1297], ["C", 0.6667, 0.6667, 0.1297], ["C", 0.8333, 0.0, 0.1297], ["C", 0.6667, 0.1667, 0.1297], ["C", 0.8333, 0.5, 0.1297], ["C", 0.0, 0.8333, 0.1297], ["C", 0.0, 0.3333, 0.1297], ["Si", 0.1667, 0.6667, 0.1729], ["Si", 0.3333, 0.0, 0.1729], ["Si", 0.1667, 0.1667, 0.1729], ["Si", 0.3333, 0.5, 0.1729], ["Si", 0.5, 0.8333, 0.1729], ["Si", 0.5, 0.3333, 0.1729], ["Si", 0.6667, 0.6667, 0.1729], ["Si", 0.8333, 0.0, 0.1729], ["Si", 0.6667, 0.1667, 0.1729], ["Si", 0.8333, 0.5, 0.1729], ["Si", 0.0, 0.8333, 0.1729], ["Si", 0.0, 0.3333, 0.1729], ["C", 1.0, 0.5, 0.1871], ["C", 0.1667, 0.8333, 0.1871], ["C", 0.0, 0.0, 0.1871], ["C", 0.1667, 0.3333, 0.1871], ["C", 0.3333, 0.6667, 0.1871], ["C", 0.3333, 0.1667, 0.1871], ["C", 0.5, 0.5, 0.1871], ["C", 0.6667, 0.8333, 0.1871], ["C", 0.5, 1.0, 0.1871], ["C", 0.6667, 0.3333, 0.1871], ["C", 0.8333, 0.6667, 0.1871], ["C", 0.8333, 0.1667, 0.1871], ["Si", 1.0, 0.5, 0.2305], ["Si", 0.1667, 0.8333, 0.2305], ["Si", 0.0, 0.0, 0.2305], ["Si", 0.1667, 0.3333, 0.2305], ["Si", 0.3333, 0.6667, 0.2305], ["Si", 0.3333, 0.1667, 0.2305], ["Si", 0.5, 0.5, 0.2305], ["Si", 0.6667, 0.8333, 0.2305], ["Si", 0.5, 1.0, 0.2305], ["Si", 0.6667, 0.3333, 0.2305], ["Si", 0.8333, 0.6667, 0.2305], ["Si", 0.8333, 0.1667, 0.2305], ["C", 0.1667, 0.6667, 0.2449], ["C", 0.3333, 0.0, 0.2449], ["C", 0.1667, 0.1667, 0.2449], ["C", 0.3333, 0.5, 0.2449], ["C", 0.5, 0.8333, 0.2449], ["C", 0.5, 0.3333, 0.2449], ["C", 0.6667, 0.6667, 0.2449], ["C", 0.8333, 0.0, 0.2449], ["C", 0.6667, 0.1667, 0.2449], ["C", 0.8333, 0.5, 0.2449], ["C", 0.0, 0.8333, 0.2449], ["C", 0.0, 0.3333, 0.2449], ["H", 0.1667, 0.6667, 0.2694], ["H", 0.3333, 0.0, 0.2694], ["H", 0.1667, 0.1667, 0.2694], ["H", 0.3333, 0.5, 0.2694], ["H", 0.5, 0.8333, 0.2694], ["H", 0.5, 0.3333, 0.2694], ["H", 0.6667, 0.6667, 0.2694], ["H", 0.8333, 0.0, 0.2694], ["H", 0.6667, 0.1667, 0.2694], ["H", 0.8333, 0.5, 0.2694], ["H", 0.0, 0.8333, 0.2694], ["H", 0.0, 0.3333, 0.2694], ["O", 0.1223, 0.8188, 0.6635], ["O", 0.6402, 0.8083, 0.6632], ["O", 0.8404, 0.1428, 0.8265], ["O", 0.8844, 0.8695, 0.9118], ["O", 0.0066, 0.8155, 0.777], ["Hf", 0.6454, 0.3496, 0.7563], ["Be", 0.164, 0.8232, 0.6989], ["Be", 0.1848, 0.6237, 0.8855], ["O", 0.9908, 0.3186, 0.713], ["O", 0.2961, 0.9775, 0.7079], ["O", 0.9751, 0.2135, 0.8991], ["O", 0.3775, 0.0213, 0.9108], ["Be", 0.5008, 0.3352, 0.8806], ["Be", 0.4993, 0.3608, 0.9506], ["O", 0.308, 0.7835, 0.8838], ["Hf", 0.6774, 0.8167, 0.8948], ["O", 0.577, 0.0673, 0.8504], ["Be", 0.2016, 0.1365, 0.7539], ["O", 0.5929, 0.4637, 0.8587], ["O", 0.3135, 0.6546, 0.6644], ["O", 0.1426, 0.3029, 0.9609], ["O", 0.6566, 0.6642, 0.8113], ["O", 0.5058, 0.3848, 0.72], ["Hf", 0.7699, 0.1533, 0.8751], ["O", 0.5295, 0.3749, 0.7925], ["O", 0.8039, 0.3509, 0.8543], ["O", 0.1303, 0.9377, 0.8648], ["O", 0.3391, 0.1962, 0.962], ["O", 0.6442, 0.8038, 0.9625], ["O", 0.035, 0.5833, 0.775], ["Be", 0.4243, 0.4339, 0.787], ["Be", 0.149, 0.54, 0.7766], ["Be", 0.5185, 0.3635, 0.681], ["Be", 0.6034, 0.0198, 0.7384], ["O", 0.3076, 0.6446, 0.7694], ["Be", 0.2872, 0.1082, 0.6961], ["Hf", 0.6569, 0.0561, 0.8033], ["O", 0.8521, 0.7031, 0.9621], ["Be", 0.7112, 0.8444, 0.7242], ["O", 0.2998, 0.4824, 0.7209], ["O", 0.4343, 0.9382, 0.7611], ["Be", 0.5693, 0.8879, 0.683], ["O", 0.8449, 0.1851, 0.9633], ["Be", 0.9194, 0.5266, 0.7996], ["Hf", 0.6154, 0.3244, 0.8291], ["O", 0.2922, 0.0657, 0.7637], ["Be", 0.9153, 0.8497, 0.9458], ["O", 0.9608, 0.6151, 0.8307], ["Be", 0.1184, 0.2649, 0.7735], ["O", 0.9464, 0.9387, 0.8174], ["O", 0.6669, 0.6906, 0.7114], ["Hf", 0.1759, 0.3864, 0.834], ["Be", 0.6654, 0.6758, 0.6768], ["O", 0.1561, 0.3347, 0.6649], ["Be", 0.9329, 0.915, 0.7808], ["O", 0.8245, 0.4533, 0.7248], ["Be", 0.6535, 0.2999, 0.9289], ["Hf", 0.0138, 0.1541, 0.6939], ["O", 0.8598, 0.0012, 0.7172], ["Be", 0.9765, 0.8277, 0.6767], ["O", 0.3787, 0.4687, 0.8232], ["O", 0.4888, 0.6952, 0.9161], ["O", 0.3657, 0.2033, 0.667], ["O", 0.5011, 0.9932, 0.9624], ["Be", 0.4983, 0.6584, 0.9505], ["O", 0.0273, 0.0992, 0.7664], ["O", 0.8256, 0.7012, 0.6628], ["Be", 0.5975, 0.7594, 0.8227], ["Be", 0.3734, 0.0301, 0.7891], ["O", 0.6578, 0.3352, 0.6665], ["Be", 0.5554, 0.5665, 0.8394], ["O", 0.5362, 0.5071, 0.6639], ["O", 0.6265, 0.9719, 0.9036], ["O", 0.103, 0.5614, 0.9156], ["O", 0.7773, 0.3881, 0.7939], ["Hf", 0.0395, 0.0471, 0.8862], ["Be", 0.923, 0.0572, 0.834], ["O", 0.5758, 0.7155, 0.8572], ["O", 0.5881, 0.891, 0.718], ["Be", 0.9525, 0.4892, 0.8515], ["O", 0.5378, 0.1518, 0.7965], ["Be", 0.6004, 0.5601, 0.7325], ["O", 0.535, 0.8398, 0.8042], ["O", 0.4962, 0.5014, 0.9623], ["O", 0.633, 0.1823, 0.7266], ["O", 0.5249, 0.9843, 0.6652], ["O", 0.0257, 0.0046, 0.9625], ["Hf", 0.9713, 0.3332, 0.9337], ["Be", 0.1651, 0.1664, 0.9498], ["Hf", 0.7953, 0.298, 0.6956], ["O", 0.0072, 0.9945, 0.6641], ["O", 0.7416, 0.0754, 0.7627], ["O", 0.7369, 0.5795, 0.7566], ["O", 0.0084, 0.8191, 0.7111], ["Be", 0.4173, 0.8008, 0.778], ["O", 0.2795, 0.3118, 0.7655], ["Be", 0.6785, 0.6799, 0.7763], ["O", 0.3556, 0.678, 0.9625], ["Hf", 0.4293, 0.8592, 0.9273], ["Hf", 0.1647, 0.5206, 0.6939], ["O", 0.2094, 0.1793, 0.7158], ["Hf", 0.0601, 0.8334, 0.8217], ["Be", 0.3391, 0.9856, 0.7409], ["O", 0.0007, 0.4984, 0.9653], ["O", 0.4343, 0.2018, 0.8592], ["O", 0.0938, 0.1834, 0.8469], ["Be", 0.3785, 0.5823, 0.7484], ["O", 0.508, 0.5755, 0.7613], ["O", 0.844, 0.1659, 0.6654], ["Be", 0.098, 0.6373, 0.9459], ["O", 0.6387, 0.3398, 0.9625], ["O", 0.1037, 0.3833, 0.7921], ["Be", 0.853, 0.0237, 0.753], ["O", 0.1113, 0.5084, 0.8575], ["Hf", 0.9553, 0.665, 0.7411], ["Be", 0.3314, 0.3508, 0.7279], ["O", 0.1684, 0.7928, 0.9602], ["O", 0.51, 0.3092, 0.9158], ["O", 0.982, 0.4753, 0.6654], ["O", 0.2022, 0.1466, 0.9153], ["O", 0.7782, 0.8506, 0.7639], ["O", 0.2796, 0.927, 0.8176], ["O", 0.8317, 0.9868, 0.8666], ["Be", 0.3502, 0.1427, 0.9238], ["O", 0.1357, 0.6717, 0.7153], ["Hf", 0.356, 0.9834, 0.8644], ["O", 0.7731, 0.2842, 0.9133]]}, "definitions": "The barrier for holes is the channel's valence edge less the insulator's, and that for electrons is the insulator's conduction edge less the channel's. By our own rule, the glass's valence edge passes over one filled level for every 20 anions, which in oxides usually puts it 0.2 to 0.7 eV under the highest, and with nitrogen can put it further. Its conduction edge passes over up to as many empty levels that are spread over fewer than ten atoms.", "run_times": ["r²SCAN and HSE06 on the channel's crystal (8 atoms): 8 s on 16 vCPUs (Intel Xeon).", "melt, quench and vibrations of the glass with PET-MAD, 6 runs (124 atoms): 1,548 to 3,564 s each on 4 vCPUs (AMD EPYC, Intel Xeon).", "r²SCAN relaxation of the glass in the DFT code, 6 runs (124 atoms): 141 to 421 s each on 16 vCPUs (AMD EPYC, Intel Xeon).", "levels of the glass in the DFT code, once with HSE06 and twice with dielectric-dependent PBE0, 6 runs (124 atoms): 295 to 444 s each on 16 vCPUs (AMD EPYC).", "melt and quench of the insulator on the channel with PET-MAD, 10 runs (295 atoms): 850 to 1,586 s each on 16 vCPUs (AMD EPYC, Intel Xeon).", "r²SCAN relaxation of the stack in the DFT code, 10 runs (391 atoms): 220 to 431 s each on 16 vCPUs (AMD EPYC, Intel Xeon)."]}